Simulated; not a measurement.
{"reaction": "[MoO₄]²⁻ + C₆H₆O ⇌ [MoO₃(C₆H₅O)(OH)]²⁻", "what": "Exchange of hydroxide, oxide or water for C₆H₆O, to give Mo(VI) with 1 × phenolate, at a net charge of −2", "ligand": {"name": "phenolate", "as_a_neutral_molecule": "C₆H₆O", "SMILES_without_its_movable_protons,_and_with_its_donors_numbered": "[O-:1]c1ccccc1"}, "about": "An equilibrium in water at 25 °C and infinite dilution, of the sort that decides what wet etches, cleans and polishes dissolve and keep in solution. A complex here has one central atom, and is given in its lowest form found, with whatever number of bound waters that has. Ions and ligands are crossed to fill series, so many of these species would really precipitate, polymerise or react further, or form too slowly to be seen, and none of that is considered.", "series": ["Exchange of hydroxide, oxide or water for C₆H₆O, to give M(VI) with 1 × phenolate, at a net charge of −2", "Exchange of hydroxide, oxide or water for L, with a charge of 0, to give Mo(VI) with 1 × L, at a net charge of −2", "Exchange of hydroxide, oxide or water for C₆H₆O, to give Mo(VI) with n × phenolate, at a net charge of −2", "Exchange of hydroxide, oxide or water for C₆H₆O, to give Mo(VI) with 1 × phenolate, at a net charge of q"], "method": {"solvent": "There are two models of the water, both inside a continuum. The fuller one gives each solute 12 explicit outer waters, beyond any that are bound to its centre. The other has no outer waters. The continuum has no hydrogen bonds, and hydrates small or highly charged ions too weakly, so without outer waters a reaction that neutralises charge is often too favourable by many powers of ten.", "structures": "The learned potential OrbMol-v2, with a cheap continuum and corrections from DFT, searched the number of bound waters, the donors, the protons' places, the shape and the conformation. The lowest forms were then relaxed in B3LYP-D4 by PySCF, in C-PCM water with SMD's radii, with def2-SVP on H to F, def2-TZVP on heavier atoms (less the main groups' f functions), and diffuse functions on N, chalcogens and halogens. They were ranked by their free energy in ωB97M-V, the main method, less 8 kJ/mol for each bound water, which is our estimate of its gain from outer waters. The lowest was given outer waters, as were any close second and any likely form with one or two more bound waters, which may last only among outer ones. The lowest of those was then taken, by that method and the potential's vibrations, or by DFT's own where those were in doubt. It's used in every method. The model with no outer waters uses the form from which that cluster was begun, which needn't be its own lowest. Except under its clusters, a species is described below as it is with no outer waters.", "outer_waters": "The learned potential searched about 250 arrangements of the outer waters on that form, and B3LYP-D4 relaxed the whole of the likeliest cluster in which the solute keeps its protons and ligands. Its vibrations are from one-sided differences of DFT's forces, less the potential's estimate of their anharmonic error. A solute X has the chemical potential of X(H₂O)₁₂, less that of (H₂O)₁₂ at a twelfth of the liquid's concentration. One minimum so stands for the liquid's many arrangements. Bound waters may come off as it relaxes, which leaves more than 12 outer ones, and those further ones are subtracted at water's own chemical potential. The solute's conformation isn't searched again among the waters, so it may keep an inner hydrogen bond that they would really open. A free ligand, or an ion with only water's ligands, usually has the mean of two or three independent searches. Any CCSD(T) value with outer waters is ωB97M-V's, plus what CCSD(T) changes in the reaction without them, in which each proton is for this counted as H₃O⁺ less H₂O. There is none if a species has another form among the waters.", "free_energies": "All methods share the terms for nuclear motion: a rigid rotor with B3LYP-D4's unscaled harmonic vibrations, from differences of its forces, with Grimme's free-rotor entropy for modes under about 100 cm⁻¹. Small imaginary wavenumbers, which waters' nearly free turns often give, count as real. The terms include the spin's multiplicity and the symmetry number, which for a complex and its clusters is that of its donors on the nearest ideal polyhedron, halved if it's chiral and its ligand isn't. A linear complex has the whole molecule's, if that is larger. Other forms, conformers and orbital degeneracy aren't counted. Solutes are at 1 mol/L, and water is the pure liquid.", "stand_ins": "So it searched again, with a closed-shell element standing in for the centre, for the forms and outer waters of [MoO₄]²⁻, and for the forms and outer waters of [MoO₃(C₆H₅O)(OH)]²⁻. DFT relaxed both results with the real element, and the second was taken if it was clearly lower or a new form.", "further_searches": "DFT also relaxed a form of [MoO₃(C₆H₅O)(OH)]²⁻ that was taken from a like ion or from a second search, and compared it with outer waters.", "energies": "Final energies are single points by PySCF, in the def2-TZVPD basis with density fitting, in SMD's continuum of water at 25 °C, with SMD18's radii for Br and I and at least 2 Å for each metal. Elements past Kr have def2's scalar-relativistic core potentials, and there is no other relativity, no spin–orbit coupling and no counterpoise correction. The second continuum is C-PCM, with 1.2 times the van der Waals radii (1.32 Å for H, and at least 2.4 Å for metals) and no surface tensions. The values in a vacuum are on the same structures. There most ions with two or more negative charges don't bind their last electrons, which only the basis holds in. CCSD(T) is a composite estimate of its basis limit in a vacuum, with ωB97M-V's solvation energy added: Hartree–Fock in quadruple zeta, MP2's correlation extrapolated from triple and quadruple zeta (both by PySCF), and Psi4's DLPNO-CCSD(T) less its local MP2 in triple zeta, with its normal cut-offs, but for a tight one on pairs and looser ones on triples. The bases are jun-cc-pV(n+d)Z for H, B to F and Al to Cl, cc-pwCVnZ for the d block, and aug-cc-pwCVnZ less its highest diffuse shell for the heavier p block, with core potentials from Cu on. The d block's outer cores and the heavier p block's d shells are correlated, and other cores are frozen. On 14 small reactions of ours, the local approximation was 0.014 eV (0.6% of their mean size) from canonical CCSD(T) on average, and at most 0.04 eV (3%), and bound every complex a little too weakly. The local approximation can err more for a metal's oxo ions than for other species. On seven such reactions it was within 0.04 eV of canonical CCSD(T) for four, and off by 1.0, 2.2 and 2.3 powers of ten for the rest, the last being for HMnO₄'s pKa with no outer waters, which it puts at −2.0 against the canonical −4.3 (about 50% off).", "water": "With outer waters, a water molecule's chemical potential is the step from (H₂O)₁₂ to (H₂O)₁₃, by the means of about 16 searches of each. Without them, it's that of one molecule in the continuum, at 55.34 mol/L.", "properties": "Charges, spins and Wiberg's bond orders are of ωB97M-V's orbitals in SMD, in intrinsic atomic orbitals that are built on the free atoms' Hartree–Fock orbitals. The frontier levels are that calculation's too, where the lowest empty one is often a diffuse state, and the dipole is about the centre of mass.", "tests": "Of 464 species that were searched again with twice the starts, 13 came out over 14 kJ/mol lower with outer waters, which is 2.5 powers of ten in a constant, and 13 as much higher. The largest fall was 25 kJ/mol. Of 925 searches of outer waters on ions that had several, 1 ended over 25 kJ/mol above their middle one, or the lower of two. Such a stray is left out, but wouldn't be noticed in a complex with a ligand, which nearly always has only one. In 189 reactions with no outer waters, ωB97M-V/def2-QZVPPD was 2.9 kJ/mol from the main method on average (4.2% of their free energies' mean size). In 189 reactions with no outer waters, ωB97M-V by Psi4 was 0.9 kJ/mol from the main method on average (1.3% of their free energies' mean size).", "runs": "The runs below include those on rival forms, whose warnings needn't apply to the forms that are used."}, "results": [{"model": "with 12 outer waters", "equation": "[MoO₄]²⁻ + C₆H₆O ⇌ [MoO₃(C₆H₅O)(OH)]²⁻", "known_error": "We found too few measured constants of this sort to check it. As a rough guide, this is the check of our binding constants. Against 553 binding constants that were measured, or follow from measured constants, ωB97M-V's values with 12 outer waters were 2.5 powers of ten off on average (50% of their mean size), with a mean error of +1.8.", "scatter": "Independent searches of one solute's outer waters scatter by about 6 kJ/mol, which here is a standard deviation of about 1.3 in the value.", "log₁₀ K of exchange": {"ωB97M-V": -5.6, "PBE0-D3(BJ)": -7.2, "r²SCAN-D4": -6.1, "CCSD(T)": -4.0}, "agreement": "The 4 methods agree in sign, and span 3.2, or 57% of ωB97M-V's value. They share the structures and the model of the water, whose errors aren't in that spread."}, {"model": "with no outer waters", "equation": "[MoO₄]²⁻ + C₆H₆O ⇌ [MoO₃(C₆H₅O)(OH)]²⁻", "known_error": "We found too few measured constants of this sort to check it. As a rough guide, this is the check of our binding constants. Against 553 binding constants that were measured, or follow from measured constants, ωB97M-V's values with no outer waters were 9.3 powers of ten off on average (185% of their mean size), with a mean error of +9.3.", "log₁₀ K of exchange": {"ωB97M-V": -7.9, "PBE0-D3(BJ)": -8.3, "r²SCAN-D4": -6.7, "LC-ωPBE-D3(BJ)": -8.3, "CCSD(T)": -6.3}, "agreement": "The 5 methods agree in sign, and span 2.0, or 25% of ωB97M-V's value. They share the structures and the model of the water, whose errors aren't in that spread.", "in_another_continuum": {"ωB97M-V in C-PCM": -5.7}}], "free_energy's_parts_kJ_per_mol": {"ωB97M-V energy in a vacuum": -141.5, "ωB97M-V SMD solvation": 145.8, "B3LYP-D4 nuclear motion, with spin and symmetry": 40.6, "total with no outer waters": 45.0, "ωB97M-V change to the model with outer waters": -13.3, "total with 12 outer waters": 31.7}, "species": [{"species": "[MoO₄]²⁻", "spin": "singlet", "coordination_number": 4, "shape": "tetrahedral", "bonds_to_the_centre": [{"donor": "O", "B3LYP-D4_lengths_Å": [1.773, 1.773, 1.773, 1.774], "ωB97M-V_bond_orders": [1.31, 1.31, 1.31, 1.31]}], "ωB97M-V_charges_e": {"Mo": 1.81, "O, on average": -0.95}, "ωB97M-V_levels_eV": {"highest filled": -9.638, "lowest empty": 1.028}, "ωB97M-V_dipole_D": 0.01, "ωB97M-V_SMD_solvation_energy_kJ_per_mol": -935.3, "CCSD_T1_diagnostic": 0.0265, "B3LYP-D4_zero_point_energy_kJ_per_mol": 28.4, "B3LYP-D4_symmetric_stretch_of_the_bonds_to_the_centre_cm⁻¹": 895, "symmetry_number": 12, "searched": {"relaxations by the learned potential": 528, "constitutions ranked by DFT": 19, "forms that DFT began to relax": 13}, "its_clusters_with_outer_waters": [{"hydrogen_bonds_given_to_the_outer_waters": 0, "hydrogen_bonds_taken_from_them": 9, "ωB97M-V_charge_on_them_e": -0.6, "B3LYP-D4_bonds_to_the_centre_Å": {"O": [1.754, 1.773, 1.779, 1.782]}, "ωB97M-V_chemical_potential_less_that_with_no_outer_waters_kJ_per_mol": -24.2}, {"hydrogen_bonds_given_to_the_outer_waters": 0, "hydrogen_bonds_taken_from_them": 8, "ωB97M-V_charge_on_them_e": -0.53, "B3LYP-D4_bonds_to_the_centre_Å": {"O": [1.768, 1.772, 1.774, 1.775]}, "ωB97M-V_chemical_potential_less_that_with_no_outer_waters_kJ_per_mol": -25.8}, {"hydrogen_bonds_given_to_the_outer_waters": 0, "hydrogen_bonds_taken_from_them": 9, "ωB97M-V_charge_on_them_e": -0.59, "B3LYP-D4_bonds_to_the_centre_Å": {"O": [1.753, 1.766, 1.784, 1.785]}, "ωB97M-V_chemical_potential_less_that_with_no_outer_waters_kJ_per_mol": -27.0}]}, {"species": "C₆H₆O", "spin": "singlet", "most_positive_proton": {"on": "O", "ωB97M-V_charge_e": 0.419, "B3LYP-D4_bond_length_Å": 0.97}, "ωB97M-V_most_negative_donor's_charge_e": -0.57, "ωB97M-V_levels_eV": {"highest filled": -8.625, "lowest empty": 1.173}, "ωB97M-V_dipole_D": 1.96, "ωB97M-V_SMD_solvation_energy_kJ_per_mol": -23.2, "CCSD_T1_diagnostic": 0.0111, "B3LYP-D4_zero_point_energy_kJ_per_mol": 273.9, "symmetry_number": 1, "searched": {"relaxations by the learned potential": 132, "constitutions ranked by DFT": 1, "forms that DFT began to relax": 1}, "its_clusters_with_outer_waters": [{"hydrogen_bonds_given_to_the_outer_waters": 1, "hydrogen_bonds_taken_from_them": 2, "ωB97M-V_charge_on_them_e": 0.02, "ωB97M-V_chemical_potential_less_that_with_no_outer_waters_kJ_per_mol": 15.0}, {"hydrogen_bonds_given_to_the_outer_waters": 1, "hydrogen_bonds_taken_from_them": 2, "ωB97M-V_charge_on_them_e": 0.0, "ωB97M-V_chemical_potential_less_that_with_no_outer_waters_kJ_per_mol": 13.9}, {"hydrogen_bonds_given_to_the_outer_waters": 1, "hydrogen_bonds_taken_from_them": 2, "ωB97M-V_charge_on_them_e": 0.0, "ωB97M-V_chemical_potential_less_that_with_no_outer_waters_kJ_per_mol": 15.1}]}, {"species": "[MoO₃(C₆H₅O)(OH)]²⁻", "spin": "singlet", "coordination_number": 5, "shape": "distorted trigonal bipyramidal", "opposite_each_other": ["O and phenolic O of C₆H₅O"], "bonds_to_the_centre": [{"donor": "phenolic O of C₆H₅O", "B3LYP-D4_lengths_Å": [2.232], "ωB97M-V_bond_orders": [0.28]}, {"donor": "O", "B3LYP-D4_lengths_Å": [1.751, 1.751, 1.757], "ωB97M-V_bond_orders": [1.43, 1.43, 1.47]}, {"donor": "OH", "B3LYP-D4_lengths_Å": [1.995], "ωB97M-V_bond_orders": [0.6]}], "ωB97M-V_charges_e": {"Mo": 1.83, "C₆H₅O": -0.76, "O, on average": -0.84, "OH": -0.56}, "most_positive_proton": {"on": "O", "ωB97M-V_charge_e": 0.378, "B3LYP-D4_bond_length_Å": 0.972}, "ωB97M-V_levels_eV": {"highest filled": -7.721, "lowest empty": 1.029}, "ωB97M-V_dipole_D": 11.22, "ωB97M-V_SMD_solvation_energy_kJ_per_mol": -812.8, "CCSD_T1_diagnostic": 0.022, "B3LYP-D4_zero_point_energy_kJ_per_mol": 303.7, "symmetry_number": 1, "searched": {"relaxations by the learned potential": 352, "constitutions ranked by DFT": 22, "forms that DFT began to relax": 18}, "other_forms": [{"form": "[MoO₃(C₆H₅O)(OH)]²⁻", "spin": "singlet", "shape": "trigonal bipyramidal", "donors": {"phenolic O of C₆H₅O": 1, "O": 3, "OH": 1}, "free_energy_above_it_with_no_outer_waters_kJ_per_mol": {"ωB97M-V": 13.4, "PBE0-D3(BJ)": 15.4, "r²SCAN-D4": 16.4, "LC-ωPBE-D3(BJ)": 13.7}}], "B3LYP-D4_harmonic_wavenumbers_cm⁻¹": "29 67 85 119 135 207 209 271 285 307 341 348 426 482 512 530 540 578 630 707 779 796 819 832 832 857 902 908 988 997 1007 1040 1086 1146 1166 1301 1310 1354 1475 1507 1607 1639 3160 3165 3176 3190 3207 3730", "B3LYP-D4_atoms_Å": "Mo 0.000 0.000 0.000; O 1.587 -0.973 1.231; C 2.896 -1.085 1.051; C 3.665 -1.822 1.990; C 5.044 -1.967 1.843; C 5.715 -1.384 0.758; C 4.971 -0.653 -0.176; C 3.588 -0.501 -0.040; H 3.147 -2.280 2.837; H 5.605 -2.543 2.585; H 6.796 -1.498 0.644; H 5.475 -0.190 -1.030; H 3.029 0.073 -0.779; O -1.592 0.532 -0.517; O -0.871 -0.821 1.596; O 0.908 1.493 0.117; O 0.561 -0.962 -1.351; H -0.164 -1.239 2.115", "its_clusters_with_outer_waters": [{"hydrogen_bonds_given_to_the_outer_waters": 0, "hydrogen_bonds_taken_from_them": 8, "ωB97M-V_charge_on_them_e": -0.56, "B3LYP-D4_bonds_to_the_centre_Å": {"phenolic O of C₆H₅O": [2.178], "O": [1.733, 1.758, 1.765], "OH": [2.016]}, "ωB97M-V_chemical_potential_less_that_with_no_outer_waters_kJ_per_mol": -24.3}], "the_first_cluster's_B3LYP-D4_atoms_Å": "Mo 0.000 0.000 0.000; O 1.585 -1.030 1.082; C 2.793 -1.285 0.552; C 3.886 -0.426 0.793; C 5.148 -0.719 0.271; C 5.350 -1.864 -0.511; C 4.267 -2.719 -0.758; C 3.003 -2.436 -0.237; H 3.732 0.470 1.396; H 5.982 -0.042 0.473; H 6.339 -2.092 -0.915; H 4.409 -3.618 -1.365; H 2.160 -3.104 -0.428; O -1.567 0.770 -0.258; O -0.819 -0.793 1.663; O 1.098 1.366 -0.130; O 0.192 -1.041 -1.372; H -0.163 -1.385 2.068; O -3.308 -1.633 2.259; H -2.377 -1.338 2.074; H -3.515 -1.273 3.135; O -5.315 -1.276 -1.874; H -4.910 -0.797 -1.108; H -6.265 -1.107 -1.794; O 1.844 0.226 3.532; H 0.917 0.410 3.796; H 1.755 -0.257 2.672; O -0.923 0.889 3.866; H -1.005 0.365 3.037; H -0.817 1.820 3.571; O -4.578 2.532 1.506; H -4.545 1.641 1.095; H -3.699 2.909 1.275; O -0.367 3.471 2.914; H 0.574 3.272 2.657; H -0.333 4.257 3.480; O 4.159 -0.011 -2.974; H 3.862 0.772 -2.445; H 4.566 -0.604 -2.318; O 2.079 2.625 2.131; H 2.120 1.830 2.715; H 1.779 2.242 1.275; O 1.754 -1.231 -3.678; H 2.610 -0.809 -3.435; H 1.210 -1.164 -2.864; O -2.018 3.332 0.683; H -1.431 3.429 1.466; H -1.819 2.432 0.333; O -4.141 0.041 0.232; H -3.224 0.310 -0.026; H -3.983 -0.589 0.975; O 3.268 2.154 -1.546; H 2.483 1.851 -1.025; H 3.935 2.369 -0.877"}], "run_times": ["a search by a learned potential (OrbMol-v2, with a cheap continuum), with single points by B3LYP-D4 in C-PCM water in PySCF, 3 runs (3 to 14 atoms): 18 to 106 s each on 8 vCPUs (AMD EPYC).", "relaxation of the likeliest forms by B3LYP-D4 in C-PCM water, in PySCF, 4 runs (3 to 13 atoms): 17 to 63 s each on 4 vCPUs (AMD EPYC).", "a search by a learned potential (OrbMol-v2, with a cheap continuum), with single points and forces by B3LYP-D4 in C-PCM water in PySCF, 2 runs (14 to 24 atoms): 142 to 1,173 s each on 8 vCPUs (AMD EPYC).", "relaxation of the likeliest forms by B3LYP-D4 in C-PCM water, in PySCF, 5 runs (11 to 24 atoms): 86 to 563 s each on 8 vCPUs (AMD EPYC, Intel Xeon).", "a search by a learned potential (OrbMol-v2, with a cheap continuum and a closed-shell stand-in for the centre), with single points by B3LYP-D4 in C-PCM water in PySCF (11 atoms): 65 s on 8 vCPUs (AMD EPYC).", "a search by a learned potential (OrbMol-v2, with a cheap continuum and a closed-shell stand-in for the centre), with single points and forces by B3LYP-D4 in C-PCM water in PySCF, 2 runs (14 to 24 atoms): 167 to 1,073 s each on 8 vCPUs (AMD EPYC).", "vibrations by B3LYP-D4 in C-PCM water, in PySCF, 3 runs (3 to 13 atoms): 5 to 254 s each on 4 vCPUs (AMD EPYC).", "def2-TZVPD single points in PySCF, in four functionals in SMD water, and in ωB97M-V also in C-PCM and a vacuum, 5 runs (3 to 18 atoms): 11 to 797 s each on 4 vCPUs (AMD EPYC).", "a search for forms with more bound waters by a learned potential (OrbMol-v2, with a cheap continuum), with single points by B3LYP-D4 in C-PCM water in PySCF, 2 runs (11 to 24 atoms): 34 to 132 s each on 8 vCPUs (AMD EPYC, Intel Xeon).", "a search of outer waters by a learned potential (OrbMol-v2, with a cheap continuum), 8 runs (41 to 54 atoms): 500 to 1,751 s each on 32 vCPUs (AMD EPYC, Intel Xeon).", "relaxation with outer waters by B3LYP-D4 in C-PCM water, in PySCF, 13 runs (41 to 54 atoms): 419 to 2,355 s each on 16 vCPUs (AMD EPYC, Intel Xeon).", "a search of outer waters by a learned potential (OrbMol-v2, with a cheap continuum), with a closed-shell stand-in for the centre, 5 runs (41 to 54 atoms): 423 to 1,453 s each on 32 vCPUs (AMD EPYC, Intel Xeon).", "vibrations with outer waters by B3LYP-D4 in C-PCM water, in PySCF, 10 runs (41 to 54 atoms): 1,362 to 4,259 s each on 32 vCPUs (AMD EPYC, Intel Xeon).", "def2-TZVPD single points in PySCF, in three functionals in SMD water, 6 runs (41 to 49 atoms): 561 to 827 s each on 16 vCPUs (AMD EPYC, Intel Xeon).", "vibrations by B3LYP-D4 in C-PCM water, in PySCF, 2 runs (18 atoms): 416 to 430 s each on 16 vCPUs (AMD EPYC, Intel Xeon).", "def2-TZVPD single points in PySCF, in three functionals in SMD water, 2 runs (54 atoms): 1,063 to 1,960 s each on 32 vCPUs (AMD EPYC, Intel Xeon)."]}